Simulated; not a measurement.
{"formula": "NiAuIn2", "space_group": "P-3m1", "property": "optical response and colour of a metal", "method": {"name": "r²SCAN", "program": "dft", "known_error": "In our tests on 21 metals, its reflectance near 633 nm missed the measured one by 4 percentage points in the median, but by 19 to 28 in copper, TiN and AuAl₂, and in an earlier test by 38 in VN."}, "notes": ["The spectrum is that of independent particles, without local fields or spin–orbit coupling. The free electrons' damping isn't calculated, but taken as 0.1 eV. The transitions between bands are smeared by 0.1 eV, and their lifetimes, which would smooth peaks and dips, are left out.", "A reflectance is a flat surface's at normal incidence, and the colour is that of its mirror reflection in daylight. They and ε are means over polarisations. The film is free-standing and has that mean ε, and the sunlight is AM1.5G. The sphere is far smaller than the wavelength, and a value for a range is a mean over photon energy.", "r²SCAN puts the filled d bands of Au too high, so any transitions from them begin too low, in a true metal by some tenths of an eV.", "The lowest plasmon is taken as the first energy at which ε₁ rises through zero with an ε₂ under 2, or under 5 if that zero is sharp. The strongest peak of energy loss can lie far higher. Over 8 eV ε₁ often grazes zero, so the plasmon can be many eV wide, and another zero could have counted. Its energy hasn't been tested against measurement."], "values": {"unscreened_plasma_energy_of_free_electrons_eV": 7.07, "least_unscreened_plasma_energy_over_polarisations_eV": 5.56, "polarisation_of_plasmon_and_onset": "across c", "lowest_plasmon_eV": 10.33, "interband_onset_eV": null, "reflectance_percent": {"450 nm": 61, "550 nm": 59, "633 nm": 61, "650 nm": 62}, "permittivity_at_633_nm": {"ε1": -7.2, "ε2": 16}, "interband_ε2": {"0.5 eV": 36, "0.75 eV": 38, "1 eV": 31, "1.25 eV": 20, "1.5 eV": 16, "2 eV": 16, "3 eV": 11, "5 eV": 4.0}, "plasmonic_quality_−ε1/ε2_at_633_nm": 0.45, "colour_CIELAB": {"L*": 82, "a*": 1, "b*": -1, "C*": 1}, "sunlight_absorbed_by_an_opaque_piece_percent": 30, "daylight_through_a_10_nm_film_percent": 25, "width_of_hyperbolic_range_eV": 0.0, "absorption_of_a_small_sphere_in_water_um2_per_um3": {"400 to 700 nm": 16, "700 to 1350 nm": 4.3}, "mean_interband_ε2_from_800_to_2500_nm": 28}, "structure": {"cell": {"a": 4.176, "c": 5.209}, "sites": [["Ni", "1a", 0, 0, 0], ["Au", "1b", 0, 0, 0.5], ["In", "2d", "1/3", "2/3", 0.21]], "relaxed_in": "r²SCAN", "starting_structure": "a calculated one, made by putting other elements into a structure from the Materials Project or the Crystallography Open Database and relaxing it with the learned potential PET-OMat"}, "ground_state": {"method": "r²SCAN", "program": "dft", "energy_above_hull_meV_per_atom": 31, "magnetic_order": "none"}, "notes_on_the_results": {"notes": ["The free electrons' plasma energy is 7.07 eV (7.7 across c and 5.6 along c). The plasmon is given for light polarised across c, where the crystal conducts best. With the transitions between bands, the lowest plasmon lies at 10.33 eV, where that polarisation's ε₁ rises through zero and ε₂, with the free electrons' part, is 1.4.", "For light polarised across c, the ε₂ of the transitions between bands is already over 1 at 0.3 eV, the lowest energy that is looked at, so no onset is given. A clear window, in which it stays under 1 just above the plasmon, is looked for only where the plasmon lies under 5 eV.", "At 633 nm, by axis, ε is −10 + 15i across c and −1.8 + 18i along c. Depending on the polarisation, it reflects 65% across c and 54% along c, a contrast of 11 points.", "The absorption of a small sphere of it in water has no strong, clear peak between 0.5 and 5 eV, but rises to 133 μm² per μm³ by 5 eV. The sphere's plasmon needs ε₁ near −3.5 and a small ε₂.", "From 3.20 eV to 3.29 eV, ε₁ is negative for one polarisation and positive for another. But to count as hyperbolic it has to be larger in size than ε₂ in both, and no such range is 0.05 eV wide. Within that stretch it comes nearest at 3.24 eV, where ε is −8.0 + 9.0i across c and 0.16 + 14i along c."]}, "run_times": {"this_property": ["r²SCAN single point with independent-particle optics (4 atoms, 972 k-points, 63 bands, k·p interpolation between the k-points): 47 s on 4 vCPUs (AMD EPYC)."]}}